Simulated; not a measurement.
{"formula": "YMnPdSi2", "space_group": "I-4m2", "property": "electric field gradients and quadrupole couplings", "method": {"name": "r²SCAN", "program": "our DFT code", "known_error": "In our tests on 74 crystals, none a known magnet or with a U, 83 quadrupole couplings lay typically 10% from the measured ones, but small ones can be far off, and in four salts with nearly degenerate d orbitals Fe's Mössbauer splittings were mostly 1.6 to 3 times too large."}, "notes": ["The gradients are for atoms at rest. Vzz is the tensor's principal value of largest size. A coupling is the size of eQVzz/h, for the isotope's tabulated quadrupole moment Q (Stone, IAEA, INDC(NDS)-0833, 2021).", "The gradient at Pd is what is left of large parts that cancel. In our repeats of gradients over 0.3 × 10²¹ V/m² that passed our other checks, our DFT code's and VASP's sizes differed by over a quarter at 3 of 36 sites of Pd and 12 of 55 of Pt.", "The remaining notes are on the crystal's structure and ground state.", "r²SCAN can give a metal moments that are too large, or that the real one lacks, and can choose the wrong order."], "caution": "Some of these results are doubtful; see the notes after them.", "structure": {"cell": {"a": 4.039, "c": 10.401}, "sites": [["Y", "2a", 0, 0, 0], ["Mn", "2c", 0, 0.5, 0.25], ["Pd", "2d", 0, 0.5, 0.75], ["Si", "4e", 0, 0, 0.3873]], "relaxed_in": "r²SCAN", "starting_structure": "a calculated one from the Open Quantum Materials Database"}, "values": {"sites": {"Y": {"Vzz_1e21_V_per_m2": 0.52, "asymmetry": 0.54}, "Mn": {"Vzz_1e21_V_per_m2": -0.79, "asymmetry": 0.06, "Vzz_axis": "at 38° to its shortest bond (to Si)", "isotope": "55Mn", "quadrupole_coupling_size_MHz": 6.29, "highest_NQR_line_MHz": 1.89}, "Pd": {"Vzz_1e21_V_per_m2": -1.38, "asymmetry": 0.36, "isotope": "105Pd", "quadrupole_coupling_size_MHz": 22.0, "highest_NQR_line_MHz": 6.45}, "Si": {"Vzz_1e21_V_per_m2": -1.89, "asymmetry": 0.05}}}, "ground_state": {"method": "r²SCAN", "program": "our DFT code", "energy_above_hull_meV_per_atom": 0, "magnetic_order": "antiferromagnetic"}, "notes_on_the_results": {"notes": ["Among the atoms of Mn, Vzz lies along 2 different directions.", "By Löwdin's projections, Mn's d orbitals hold 5.62 electrons, and dxy + dx²−y² − (dxz + dyz)/2 − dz² is −0.03, with z along the axis of Vzz. These counts move charge from anions to cations, so they compare only between sites with like neighbours, and to about 0.03 electron. A positive imbalance makes Vzz more positive, but uneven p orbitals, which aren't counted, often outweigh it.", "At Y, Pd and Si, a coarser mesh of k-points may change the gradient by up to a quarter, or by 0.04 × 10²¹ V/m² where it is small.", "The gradients are those of the magnetic state, whose order, uneven filling of the orbitals or slight distortion can give a site a gradient or an asymmetry that the structure's symmetry forbids. Where it makes a site's atoms differ, the largest is given. Vzz runs from +0.51 to +0.52 at Y. An NQR line leaves out the hyperfine field of that order, which would split it.", "The remaining notes are on the crystal's structure and ground state.", "In its magnetic order, a distortion strains the crystal by up to 0.5%, which is averaged out in the structure that is given."]}, "run_times": {"this_property": ["Our DFT code, r²SCAN single point with electric field gradients, 2 runs (20 atoms, spin-polarised): 35 s (288 k-points) and 1.7 min (576 k-points) on 16 vCPUs (AMD EPYC).", "Our DFT code, r²SCAN single point (20 atoms, 288 k-points, spin-polarised): 68 s on 16 vCPUs (AMD EPYC).", "Together these used 55 vCPU-minutes."]}}